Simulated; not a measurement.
{"formula": "BaAgRu2O8", "space_group": "C2/m", "property": "relaxed structure and formation energy", "method": {"name": "r²SCAN", "program": "dft", "known_error": "On oxides and halides in our tests, it missed measured formation enthalpies by 0.07 eV per atom and volumes by 1% on average. Its competing phases and elements may have used any of our builds. Put on one zero, their energies agreed within 0.13 meV per atom in nine of ten, but about one magnetic run in fifty ended in another state."}, "notes": ["A learned potential took the relaxation's first steps, and DFT finished it. No distortion of lower symmetry was looked for, except any that an order of spins or orbitals brings, so the crystal may be unstable against one.", "The hull is built from a list of measured and predicted phases of these elements, in the same method. Most of those were relaxed by a learned potential and then loosely by DFT, which in a few left the potential's cell as it was.", "In our tests the cohesive energies of 22 transition metals missed by 0.4 eV per atom on average, and a compound carries its elements' errors in proportion.", "The states at the Fermi level are averaged over about 0.1 eV.", "A label such as O1 counts that element's sites, in the structure's order.", "The formation energy is relative to fcc Ag, bcc Ba, hcp Ru and O₂ molecules.", "Our list of phases has no other structure of this formula, so none was compared.", "Without a U, r²SCAN can turn an insulating oxide or halide with moments into a metal.", "The calculation leaves out spin–orbit coupling, which is strong on Ru, and can change or remove the moments, and with them the order and any gap.", "r²SCAN can give a metal moments that are too large, or that the real one lacks, and can choose the wrong order."], "caution": "Some of these results are doubtful; see the notes after them.", "structure": {"cell": {"a": 8.327, "b": 6.044, "c": 8.076, "beta": 95.94}, "sites": [["Ag", "2a", 0, 0, 0], ["Ba", "2c", 0, 0, 0.5], ["Ru", "4i", 0.3987, 0, 0.2266], ["O", "4i", 0.2656, 0, 0.0459], ["O", "4i", 0.3106, 0, 0.4162], ["O", "8j", -0.0123, 0.2545, 0.7739]], "relaxed_in": "r²SCAN", "before_relaxation": {"source": "a calculated one from the Alexandria database", "space_group": "C2/m", "cell": {"a": 8.978, "b": 6.182, "c": 8.138, "beta": 94.38}, "sites": [["Ag", "2a", 0, 0, 0], ["Ba", "2c", 0, 0, 0.5], ["Ru", "4i", 0.3767, 0, 0.2275], ["O", "4i", 0.2468, 0, 0.0536], ["O", "4i", 0.2908, 0, 0.4188], ["O", "8j", 0.0148, 0.2574, 0.774]]}}, "values": {"formation_energy_eV_per_atom": -1.186, "energy_above_hull_meV_per_atom": 92, "cohesive_energy_eV_per_atom": 4.54, "band_gap_eV": 0.0, "states_at_fermi_level_per_eV_per_atom": 0.45, "unenhanced_sommerfeld_coefficient_mJ_per_K2_per_mol_of_atoms": 1.05, "density_g_per_cm3": 4.73, "volume_Å3_per_atom": 16.84, "magnetic_order": "ferromagnetic", "kind_of_order_is_decided_in_this_method": false, "net_moment_μB_per_formula_unit": 3.0, "dimensions_of_bonding": 3, "is_polar": false, "nearest_neighbours_Å": {"Ru–O": 1.74, "Ag–O": 2.2, "Ba–O": 2.7}, "neighbours": {"Ag": "6 O (2 at 2.20 and 4 at 2.38 Å) [AgO₆ octahedron, angles 80 to 100°]", "Ba": "10 O (4 at 2.70, 2 at 2.74 and 4 at 3.44 Å)", "Ru": "4 O (1 at 1.74, 2 at 1.76 and 1 at 1.77 Å) [RuO₄ tetrahedron, angles 106 to 116°]", "O1": "1 Ru at 1.74 Å and 1 Ag at 2.20 Å (Ru–O–Ag 133°)", "O2": "1 Ru at 1.77 Å and 3 Ba (1 at 2.74 and 2 at 3.44 Å)", "O3": "1 Ru at 1.76 Å, 1 Ag at 2.38 Å (Ru–O–Ag 124°) and 1 Ba at 2.70 Å"}, "shortest_distances_of_other_pairs_Å": {"Ag–Ru": 3.62, "Ba–Ru": 3.79}, "lowest_mixture_of_other_formulas": [{"formula": "BaRu2O6", "space_group": "P-31m", "share_of_atoms": 0.75, "formation_energy_eV_per_atom": -1.666, "structure_is_by_analogy": true}, {"formula": "AgO", "space_group": "P2_1/c", "share_of_atoms": 0.167, "formation_energy_eV_per_atom": -0.156, "structure_is_from": "the Materials Project"}, {"formula": "O2", "space_group": "C2/m", "share_of_atoms": 0.083, "formation_energy_eV_per_atom": -0.028, "structure_is_from": "the Materials Project"}], "energy_above_that_mixture_meV_per_atom": 92}, "notes_on_the_results": {"notes": ["Through its 6 O, Ag shares edges with 2 Ba, and corners with 6 Ru. Through its 10 O, Ba shares edges with 2 Ag, 6 Ba and 4 Ru, and corners with 2 Ru. Through its 4 O, Ru shares edges with 2 Ba, and corners with 3 Ag and 1 Ba.", "The magnetic order is undecided, since the lowest states are too close to rank with confidence."]}, "run_times": {"relaxation_and_ground_state": ["The learned potential PET-MAD, first guess at the structure, which DFT may not use (12 atoms): 14 s on 4 vCPUs (AMD EPYC).", "r²SCAN single point, 2 runs (12 atoms): 11 s (128 k-points, light settings) and 16 s (48 k-points, spin-polarised) on 4 vCPUs (AMD EPYC).", "r²SCAN single point, 24 runs (spin-polarised): from 8 s (12 atoms, 128 k-points, light settings) to 1.8 min (48 atoms, 128 k-points) on 16 vCPUs (AMD EPYC), summing to 8.9 min.", "r²SCAN relaxation, 5 runs (spin-polarised): from 21 s (24 atoms, 90 k-points, 2 steps) to 1.9 min (48 atoms, 48 k-points, 7 steps) on 16 vCPUs (AMD EPYC), summing to 4.0 min.", "r²SCAN single point with band energies, 2 runs (12 atoms, 512 k-points, spin-polarised): 30 s (bands at 14 k-points) and 52 s (bands at 282 k-points) on 16 vCPUs (AMD EPYC).", "Together these used 3.9 vCPU-hours."]}}